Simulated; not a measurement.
{"formula": "Sc3Rh2Ga4", "space_group": "C2/m", "property": "orbital make-up of the electronic states", "method": {"name": "r²SCAN, with Löwdin's projections of the states", "program": "our DFT code", "known_error": "In our tests on 61 crystals, our DFT code and VASP agreed within 0.05 eV on a centre and 1 point on a share nine times in ten, but another choice of orbitals often changes a share by 10 to 60% of itself, and typically moves a centre by 0.1 eV, or by 0.3 for an early metal's d and 0.7 for a metal's p."}, "notes": ["Our DFT code projects the states on free atoms' orbitals, made orthogonal by Löwdin's method, and our own script averages over energy, so counts and shares are approximate.", "A shell's centre is the mean energy of the middle 80% of its filled states, over all its element's atoms, and its marks are the means around their 10% and 90% points. Its count includes its share of the bonds, so a formally empty shell has one too.", "Energies are from the Fermi level, and states are counted down to −12 eV, or −17 for Sc 3d, Ga 4s and Ga 4p. A shell may have gaps between its marks, so its centre is a mean and needn't be a level. Weight in a distant band can pull a mark far out, and the centre too.", "Densities of states are of both spins, and are converged to about 5%, except beside narrow peaks and in dips. Those at the Fermi level are averaged over about 0.1 eV, so beside a steep edge they take in its tail.", "The rest of the states lies in shells that aren't named, such as most elements' outer s, or in no orbital, as between the atoms. Most metals' empty p shells aren't projected on, so their neighbours' counts and shares take in part of that weight.", "The d shell of Sc is wide enough to take in part of the neighbours' states, so its weight in the filled states and at the Fermi level can be too high."], "values": {"filled_shells": {"Sc 3d": {"electrons_per_atom": 1.8, "centre_eV": -2.11, "lower_mark_eV": -5.7, "upper_mark_eV": -0.3}, "Rh 4d": {"electrons_per_atom": 8.3, "centre_eV": -2.59, "lower_mark_eV": -4.0, "upper_mark_eV": -1.3}, "Ga 4s": {"electrons_per_atom": 1.1, "centre_eV": -6.74, "lower_mark_eV": -8.8, "upper_mark_eV": -2.6}, "Ga 4p": {"electrons_per_atom": 2.3, "centre_eV": -2.82, "lower_mark_eV": -6.5, "upper_mark_eV": -0.6}}, "states_at_the_fermi_level_per_eV_per_atom": 0.5, "mean_states_per_eV_per_atom_in_ranges_from_the_fermi_level": {"−1.5 to 0 eV": 0.58, "−0.3 to 0 eV": 0.5, "0 to 0.3 eV": 0.46, "0 to 1.5 eV": 0.55}, "shares_at_the_fermi_level_percent": {"Sc 3d": 42, "Ga 4p": 32, "Rh 4d": 18, "Ga 4s": 3, "the rest": 5}, "states_at_the_fermi_level_per_eV_per_atom_of_its_element": {"Sc 3d": 0.62, "Rh 4d": 0.41, "Ga 4s": 0.03, "Ga 4p": 0.36}}, "structure": {"cell": {"a": 9.909, "b": 4.383, "c": 8.067, "beta": 119.31}, "sites": [["Sc", "2a", 0, 0, 0], ["Sc", "4i", 0.333, 0, 0.3383], ["Rh", "4i", 0.3932, 0, 0.725], ["Ga", "4i", 0.0749, 0, 0.4042], ["Ga", "4i", 0.31, 0, 0.9724]], "relaxed_in": "r²SCAN", "starting_structure": "a calculated one from the Alexandria database"}, "ground_state": {"method": "r²SCAN", "program": "our DFT code", "energy_above_hull_meV_per_atom": 40, "magnetic_order": "none"}, "notes_on_the_results": {"notes": ["Within 1.5 eV of the Fermi level the density of states, per eV and atom and averaged over about 0.1 eV, is highest (0.93) at +1.15 eV. Within 1.5 eV of the Fermi level it is lowest (0.33) at +0.50 eV."]}, "run_times": {"this_property": ["Our DFT code, r²SCAN single point with density of states (9 atoms, 9×9×9 k-mesh, 17×17×17 k-mesh for the density of states): 67 s on 16 vCPUs (AMD EPYC)."]}}